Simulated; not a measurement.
{"formula": "Ta2NbO7F", "space_group": "Cmmm", "property": "surface energy and band edges", "of": {"face": "(1 1 0)", "termination": "half a plane of F, with O at 0.90 Å beneath it as cut"}, "method": {"name": "r²SCAN on a slab, with HSE06 for the band edges that are marked so", "program": "dft", "known_error": "In our tests on ten faces, ionisation energies were on average 0.4 eV off in HSE06 and 0.8 in r²SCAN, and up to 1.1 and 1.7 too low (MgO), and seven faces' affinities 0.3 and 0.4 eV off on average, and up to 0.9 and 1.2; the surface energy is untested."}, "notes": ["The cut leaves half of one plane on each side, and a face that ends in a whole plane can have very different values.", "The cut breaks 8.3 Ta–O (2.07 Å) and 4.2 Ta–F (2.12 Å) bonds per nm², for the two new faces together.", "The slab is bare and stoichiometric. A learned potential (PET-OMat) chose its cut and starting positions, from which r²SCAN relaxed it, with its middle held. A reconstruction may have been missed.", "The values leave out spin–orbit coupling.", "The remaining notes are on the crystal's structure and ground state.", "The gap in r²SCAN is typically 20 to 30% too narrow, by our tests."], "values": {"surface_energy_J_per_m2": 0.75, "ionisation_energy_eV": 7.84, "electron_affinity_eV": 5.56, "ionisation_energy_hse06_eV": 8.6, "electron_affinity_hse06_eV": 5.38, "gap_at_face_eV": 2.28, "tensile_surface_stress_averaged_over_directions_N_per_m": 1.2, "outer_atoms_move_out_from_slab_middle_A": {"F": 0.51}}, "structure": {"cell": {"a": 6.445, "b": 10.713, "c": 3.842}, "sites": [["Ta", "4i", 0, 0.3019, 0], ["Nb", "2a", 0, 0, 0], ["O", "2d", 0, 0, 0.5], ["O", "4j", 0, 0.3147, 0.5], ["O", "8p", 0.1913, 0.1464, 0], ["F", "2b", 0.5, 0, 0]], "relaxed_in": "r²SCAN", "starting_structure": "a calculated one, made by putting other elements into a structure from the Materials Project or the Crystallography Open Database and relaxing it with the learned potential PET-OMat", "slab": {"atoms": 66, "thickness_A": 16.6, "surface_cell": {"a": 6.25, "b": 7.68, "gamma": 90.0}}}, "ground_state": {"method": "r²SCAN", "program": "dft", "energy_above_hull_meV_per_atom": 11, "magnetic_order": "none"}, "run_times": {"this_property": ["The learned potential PET-OMat, first guess at the structure, which DFT may not use (11 atoms): 9 s on 4 vCPUs (Intel Xeon).", "The learned potential PET-OMat, screening and relaxations of candidate slabs, 4 runs (at most 128 atoms): from 2.0 min (1 face) to 11 min (13 faces) on 16 vCPUs, summing to 20 min.", "r²SCAN relaxation in a fixed cell, 6 runs (cell with vacuum): from 18 s (44 atoms, 10 k-points, 6 steps) to 40 s (66 atoms, 9 k-points, 10 steps) on 16 vCPUs, summing to 2.7 min.", "r²SCAN single point, 8 runs: from 7 s (11 atoms, 96 k-points) to 82 s (44 atoms, 12 k-points, cell with vacuum) on 4 vCPUs, summing to 4.1 min.", "r²SCAN single point, 8 runs: from 16 s (44 atoms, 12 k-points, cell with vacuum) to 4.2 min (88 atoms, 60 k-points, cell with vacuum) on 16 vCPUs (AMD EPYC), summing to 7.3 min.", "r²SCAN single point with band energies, 3 runs (12 k-points, cell with vacuum): from 34 s (66 atoms, bands at 16 k-points) to 67 s (88 atoms, bands at 21 k-points) on 16 vCPUs (AMD EPYC), summing to 2.3 min.", "r²SCAN single point with band energies, 2 runs (11 atoms, bands at 1 k-point): 10 s (60 k-points) and 11 s (90 k-points) on 4 vCPUs (Intel Xeon).", "HSE06 single point with band energies (11 atoms, 90 k-points, bands at 6 k-points): 19 s on 16 vCPUs (AMD EPYC).", "HSE06 single point, 3 runs (cell with vacuum): from 69 s (44 atoms, 8 k-points) to 2.7 min (44 atoms, 4 k-points) on 16 vCPUs (AMD EPYC), summing to 5.0 min.", "Together these used 10 vCPU-hours.", "These runs were for 4 cuts of its faces together."]}}